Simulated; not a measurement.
{"formula": "Be2Sn2AsP3", "space_group": "C2", "property": "surface energy and band edges", "of": {"face": "(1 0 0)", "termination": "half a plane of P, with BeSn at 1.35 Å beneath it as cut"}, "method": {"name": "r²SCAN on a slab, with HSE06 for the band edges that are marked so", "program": "dft", "known_error": "In our tests on ten faces, ionisation energies were on average 0.4 eV off in HSE06 and 0.8 in r²SCAN, and up to 1.1 and 1.7 too low (MgO), and seven faces' affinities 0.3 and 0.4 eV off on average, and up to 0.9 and 1.2; the surface energy is untested."}, "notes": ["The band edges are the crystal's own, and leave out the face's states in the gap.", "The cut leaves half of one plane on each side, and a face that ends in a whole plane can have very different values.", "The cut breaks 6.7 Be–P (2.20 Å) and 6.7 Sn–P (2.53 Å) bonds per nm², for the two new faces together.", "The slab is bare and stoichiometric. A learned potential (PET-OMat) chose its cut and starting positions, from which r²SCAN relaxed it, with its middle held. A reconstruction may have been missed.", "The values leave out spin–orbit coupling."], "caution": "Some of these results are doubtful; see the notes after them.", "structure": {"cell": {"a": 12.241, "b": 5.459, "c": 5.459, "beta": 116.31}, "sites": [["Be", "4c", 0.1285, 0, 0.3872], ["Sn", "4c", 0.1259, 0.5118, 0.872], ["As", "2a", 0, 0.2001, 0], ["P", "2b", 0, 0.8081, 0.5], ["P", "4c", 0.2499, 0.2562, 0.7005]], "relaxed_in": "r²SCAN", "starting_structure": "a calculated one from the Open Quantum Materials Database", "slab": {"atoms": 64, "thickness_A": 21.9, "surface_cell": {"a": 5.46, "b": 10.92, "gamma": 90.0}}}, "values": {"surface_energy_J_per_m2": 1.05, "ionisation_energy_eV": 5.41, "electron_affinity_eV": 4.35, "ionisation_energy_hse06_eV": 5.63, "electron_affinity_hse06_eV": 4.16, "gap_at_face_eV": 0.66, "empty_surface_states_below_conduction_bottom_eV": 0.4, "tensile_surface_stress_averaged_over_directions_N_per_m": 0.9, "outer_atoms_move_out_from_slab_middle_A": {"P": -0.03}}, "ground_state": {"method": "r²SCAN", "program": "dft", "energy_above_hull_meV_per_atom": 6, "magnetic_order": "none"}, "notes_on_the_results": {"notes": ["Relaxing forms new P–P bonds of 2.27 Å.", "It moves P atoms by up to 1.0 Å, so the values are of a face that has rearranged, and may no longer end as it was cut.", "Another cut of this face gives 0.98 J/m², as the mean of its two sides.", "Another cut of this face, which the learned potential puts about as low or lower, wasn't calculated to the end or failed a check.", "The remaining notes are on the crystal's structure and ground state.", "At its size, the gap in r²SCAN is typically 20 to 40% too narrow, by our tests, and can be under half the real one."]}, "run_times": {"this_property": ["The learned potential PET-OMat, first guess at the structure, which DFT may not use (8 atoms): 11 s on 4 vCPUs (AMD EPYC).", "The learned potential PET-OMat, screening and relaxations of candidate slabs, 5 runs (at most 128 atoms): from 63 s (1 face) to 7.2 min (15 faces) on 16 vCPUs (AMD EPYC), summing to 13 min.", "r²SCAN single point, 30 runs: from 11 s (16 atoms, 126 k-points) to 5.0 min (80 atoms, 54 k-points, cell with vacuum) on 16 vCPUs (AMD EPYC), summing to 26 min.", "r²SCAN single point, 8 runs: from 10 s (8 atoms, 60 k-points) to 64 s (24 atoms, 9 k-points, cell with vacuum) on 4 vCPUs (AMD EPYC), summing to 4.2 min.", "r²SCAN relaxation in a fixed cell, 10 runs (cell with vacuum): from 16 s (24 atoms, 9 k-points, 5 steps) to 2.2 min (80 atoms, 10 k-points, 7 steps) on 16 vCPUs (AMD EPYC), summing to 9.5 min.", "r²SCAN single point with band energies, 5 runs (cell with vacuum): from 72 s (40 atoms, 25 k-points, bands at 20 k-points) to 2.5 min (80 atoms, 18 k-points, bands at 18 k-points) on 16 vCPUs (AMD EPYC), summing to 9.4 min.", "r²SCAN single point with band energies, 2 runs (8 atoms, bands at 1 k-point): 8 s (50 k-points) and 11 s (5×5×5 k-mesh) on 4 vCPUs (AMD EPYC).", "HSE06 single point with band energies (8 atoms, 5×5×5 k-mesh, bands at 4 k-points): 34 s on 16 vCPUs (AMD EPYC).", "HSE06 single point, 5 runs (cell with vacuum): from 3.4 min (24 atoms, 9 k-points) to 39 min (48 atoms, 6 k-points) on 16 vCPUs (AMD EPYC), summing to 88 min.", "Together these used 39 vCPU-hours.", "These runs were for 8 cuts of its faces together."]}}